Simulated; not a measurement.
{"formula": "Ca8AsP3I4", "space_group": "R-3m", "property": "point defect", "of": {"defect": "P on As's site"}, "method": {"name": "r²SCAN+rVV10 supercell at one k-point, searched from several starting structures in PBEsol, corrected for its size, and set against HSE06's band edges", "program": "VASP 6.6.1, with our DFT code for the band edges and the permittivity, and pydefect 0.10.1 for the correction"}, "notes": ["Charges from +2 to −2 were calculated, in a supercell of 64 atoms whose images lie 12.4 Å apart. There, at one mean-value k-point, away from Γ, VASP relaxed 14 defect structures with PBEsol, and then, with r²SCAN+rVV10, the best at each charge that the defect held. A relaxation stops, often at its first step in the second functional, once it is predicted to gain under 4 meV more in the first or 8 meV in the second, and that gain is counted. One that runs out of steps may have up to 50 meV left. The size correction (after Kumagai and Oba) uses a static permittivity of 9.9 to 11.7 by axis.", "I₂ is taken as no richer than at 1000 K and 1 bar, and all else is at 0 K.", "An electron that might trap itself beside it wasn't sought. Only the nearest neighbours are listed, so longer bonds may be left out.", "The remaining notes are on the crystal's structure and ground state.", "The gap in r²SCAN+rVV10 is typically 20 to 30% too narrow, by our tests."], "structure": {"cell": {"a": 8.6, "c": 22.118}, "sites": [["Ca", "6c", 0, 0, 0.2697], ["Ca", "18h", 0.1648, 0.8352, 0.6026], ["As", "3a", 0, 0, 0], ["P", "9e", 0.5, 0, 0], ["I", "3b", 0, 0, 0.5], ["I", "9d", 0.5, 0, 0.5]], "relaxed_in": "r²SCAN+rVV10", "starting_structure": "a calculated one from the Alexandria database"}, "values": {"host_band_gap_eV": 2.27, "stable_charges": [0], "transition_levels": [], "formation_energy_with_fermi_level_at_valence_band_top_eV": {"0": 0.01}, "formation_energy_with_fermi_level_in_mid_gap_eV": 0.01, "growth_for_these_energies": {"favours_the_defect": "most", "chemical_potentials_from_elements_at_0_K_eV": {"P": -0.33, "As": -0.35}, "in_equilibrium_with": ["solid Ca₂AsI from the Materials Project", "solid Ca₂PI from the Materials Project"]}}, "ground_state": {"method": "r²SCAN+rVV10", "program": "our DFT code", "energy_above_hull_meV_per_atom": 1, "magnetic_order": "none"}, "notes_on_the_results": {"notes": ["Aligned by the mean electrostatic potential, HSE06's valence-band top lies 0.25 eV below r²SCAN+rVV10's, and its conduction-band bottom 0.19 eV above r²SCAN+rVV10's, whose gap is 1.83 eV with the supercell's settings. These values leave out spin–orbit coupling, which narrows the ground state's gap by 0.06 eV. Unless it is said below, a deep level stays put while those edges move, so its depth changes by that edge's shift.", "The defect is neutral at every Fermi level, with no level in the gap.", "At a charge of 0, it has 6 Ca at 2.84 Å, where As had 6 Ca at 2.88 Å."], "on_the_method": {"known_error": "This sort of defect wasn't checked systematically, but donors' levels deeper than 0.1 eV were 0.4 eV from measured ones on average, and anion vacancies' 0.6 eV; formation energies were 0.5 eV off for Schottky and Frenkel pairs, nearly all in halides, and a like calculation of neutral oxygen vacancies was 0.8 eV off."}}, "run_times": {"this_property": ["Our DFT code, r²SCAN single point, 2 runs (16 atoms): 11 s (25 k-points) and 24 s (108 k-points) on 4 vCPUs (Intel Xeon).", "Our DFT code, r²SCAN single point with band energies (16 atoms, 25 k-points, bands at 35 k-points): 10 s on 16 vCPUs (Intel Xeon).", "Our DFT code, r²SCAN single point with band energies, 2 runs (16 atoms): 10 s (25 k-points, bands at 3 k-points) and 22 s (50 k-points, bands at 4 k-points) on 4 vCPUs (Intel Xeon).", "Our DFT code, HSE06 single point (16 atoms, 25 k-points): 54 s on 16 vCPUs (Intel Xeon).", "Our DFT code, r²SCAN DFPT Γ-point phonons, permittivity and Born charges with their ground state (16 atoms, 50 k-points, further k-points of its own for the field's response): 1.8 min on 16 vCPUs (Intel Xeon).", "pydefect, finite-size charge corrections, 12 runs: 2 to 3 s each on 4 vCPUs (AMD EPYC), summing to 25 s.", "Its runs, timed or not, include those on the perfect crystal, and any on an element, but not those behind its hull of competing phases."]}}